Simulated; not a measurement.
{"formula": "TaNb5W4", "space_group": "P4/mmm", "property": "Bader charges", "method": {"name": "r²SCAN, with Bader's analysis of the density", "program": "our DFT code", "known_error": "In our tests on over 100 crystals, our DFT code's and VASP's mean charges of an element differed by 0.01 e in the median, and by about 0.3 e at most, in perchlorates, where our DFT code's match a calculation with all the electrons."}, "notes": ["Sites are numbered by element in the order of the structure's list, and are given only where an element's atoms differ by 0.05 e or more.", "A Bader charge is not an oxidation state: in a salt it's usually smaller, and in an alloy it also counts how the atoms share the space.", "Our own script averages the atoms' charges, and gives any maximum of the density on a bond between two like atoms of a non-metal or metalloid to those atoms.", "Electrons between the atoms, as in an electride, count as an atom's unless the density has a maximum there.", "The values leave out spin–orbit coupling."], "values": {"mean_charges_e": {"Ta": -0.05, "Nb": 0.57, "W": -0.7}, "charges_of_unlike_sites_e": {"Nb1": 0.69, "Nb2": 0.4, "Nb3": 0.69}, "mean_basin_volumes_Å3": {"Ta": 18.4, "Nb": 14.8, "W": 19.4}}, "structure": {"cell": {"a": 3.238, "c": 16.256}, "sites": [["Ta", "1a", 0, 0, 0], ["Nb", "1d", 0.5, 0.5, 0.5], ["Nb", "2h", 0.5, 0.5, 0.1054], ["Nb", "2h", 0.5, 0.5, 0.3023], ["W", "2g", 0, 0, 0.202], ["W", "2g", 0, 0, 0.4009]], "relaxed_in": "r²SCAN", "starting_structure": "a calculated one from the Alexandria database"}, "ground_state": {"method": "r²SCAN", "program": "our DFT code", "energy_above_hull_meV_per_atom": 35, "magnetic_order": "none"}, "run_times": {"this_property": ["Our DFT code, r²SCAN single point with Bader charges (10 atoms, 484 k-points): 30 s on 4 vCPUs (AMD EPYC)."]}}